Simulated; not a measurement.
{"formula": "ErPtSb", "space_group": "F-43m", "property": "surface energy and band edges", "of": {"face": "(3 1 1)", "terminations": ["half a plane of Er, with Pt at 0.49 Å beneath it as cut", "half a plane of Er, with Sb at 0.98 Å beneath it as cut"]}, "method": {"name": "r²SCAN on a slab, with HSE06 for the band edges that are marked so", "program": "our DFT code", "known_error": "In our tests on ten faces, ionisation energies were on average 0.4 eV off in HSE06 and 0.8 in r²SCAN, and up to 1.1 and 1.7 too low (MgO), and seven faces' affinities 0.3 and 0.4 eV off on average, and up to 0.9 and 1.2; the surface energy is untested."}, "notes": ["The band edges given are the crystal's own.", "The surface stress is rough: in our test on one face of a metal, it went from 0.8 to 1.9 N/m with the mesh and the thickness.", "The cut leaves half of one plane on each side, and a face that ends in a whole plane can have very different values.", "The cut breaks 14.1 Er–Sb (3.26 Å), 8.5 Er–Pt (2.83 Å) and 8.5 Pt–Sb (2.83 Å) bonds per nm², for the two new faces together.", "The slab's two sides differ, so its energy and stress are their means, and any pair of numbers is in the order of the terminations.", "The band edges leave out the 4f levels of Er, which may really lie in the gap and set the ionisation energy or the affinity.", "The slab is bare and stoichiometric. A learned potential (PET-OMat) chose its cut and starting positions, from which r²SCAN relaxed it, with its middle held. A reconstruction may have been missed.", "The remaining notes are on the crystal's structure and ground state.", "Er is calculated as trivalent, with its 4f electrons held in the core, so their moment and levels are left out. Its PAW file is pslibrary's, regenerated with an added f projector that was set by agreement with VASP.", "The ground state's band edges weren't searched for again with spin–orbit coupling, so its gap with that may be too wide. The ground state's two gaps alone don't show whether spin–orbit coupling has inverted the bands.", "With spin–orbit coupling a gap in r²SCAN is usually too narrow, unless the bands are inverted, so it needn't be nearer the real one than the gap without.", "The ground state's values with spin–orbit coupling are our DFT code's without it, plus the changes that VASP finds in r²SCAN, since our DFT code can't add it with our PAW files that hold 4f electrons in the core."], "caution": "Some of these results are doubtful; see the notes after them.", "values": {"mean_surface_energy_J_per_m2": 1.46, "ionisation_energy_eV": [3.59, 3.18], "electron_affinity_eV": [3.24, 2.84], "ionisation_energy_hse06_eV": [3.55, 3.2], "electron_affinity_hse06_eV": [2.88, 2.53], "work_function_eV": [3.61, 3.2], "mean_tensile_surface_stress_averaged_over_directions_N_per_m": 0.4, "outer_atoms_move_out_from_slab_middle_A": [{"Er": -0.2}, {"Er": -0.41}]}, "structure": {"cell": {"a": 6.53}, "sites": [["Er", "4a", 0, 0, 0], ["Pt", "4c", 0.25, 0.25, 0.25], ["Sb", "4b", 0.5, 0.5, 0.5]], "relaxed_in": "r²SCAN", "starting_structure": "a calculated one from the Materials Project", "slab": {"atoms": 66, "thickness_A": 21.7, "surface_cell": {"a": 8.0, "b": 9.23, "gamma": 73.2}}}, "ground_state": {"method": "r²SCAN", "program": "our DFT code", "energy_above_hull_meV_per_atom": 0, "magnetic_order_without_4f_moments": "none"}, "notes_on_the_results": {"notes": ["The slab has next to no gap, because its faces have states of their own or charge passes between them. Moments or a larger reconstruction could open a gap and lower the energy.", "HSE06 was run on a mesh that is coarse for a slab with no gap, so its band edges are less sure.", "The values leave out spin–orbit coupling, which takes the crystal's gap from 0.34 to 0.11 eV, and can move both band edges. If it inverts the bands, the real face may have states that cross the gap.", "Another cut of this face gives 1.52 J/m², as the mean of its two sides.", "The remaining notes are on the crystal's structure and ground state.", "Without spin–orbit coupling, a narrow gap in r²SCAN of a compound of Sb, Te, Hg or Tl can be too wide as well as too narrow."]}, "run_times": {"this_property": ["The learned potential PET-OMat, first guess at the structure, which DFT may not use (3 atoms): 10 s on 4 vCPUs (AMD EPYC).", "The learned potential PET-OMat, screening and relaxations of candidate slabs, 4 runs (at most 128 atoms): from 21 s (1 face) to 1.8 min (8 faces) on 16 vCPUs (AMD EPYC), summing to 3.2 min.", "Our DFT code, r²SCAN relaxation in a fixed cell, 14 runs (cell with vacuum): from 16 s (15 atoms, 25 k-points, 5 steps) to 4.6 min (66 atoms, 20 k-points, 6 steps) on 16 vCPUs (AMD EPYC), summing to 17 min.", "Our DFT code, r²SCAN single point, 17 runs: from 22 s (18 atoms, 144 k-points, cell with vacuum) to 6.6 min (66 atoms, 42 k-points, cell with vacuum) on 16 vCPUs (AMD EPYC), summing to 31 min.", "Our DFT code, r²SCAN single point, 16 runs: from 10 s (3 atoms, 441 k-points) to 98 s (21 atoms, 49 k-points, cell with vacuum) on 4 vCPUs (AMD EPYC), summing to 14 min.", "Our DFT code, r²SCAN single point with band energies, 4 runs (cell with vacuum): from 31 s (21 atoms, 49 k-points, bands at 28 k-points) to 6.4 min (66 atoms, 42 k-points, bands at 17 k-points) on 16 vCPUs (AMD EPYC), summing to 10 min.", "Our DFT code, r²SCAN single point with band energies, 2 runs (3 atoms, bands at 1 k-point): 5 s (7×7×7 k-mesh) and 6 s (6×6×6 k-mesh) on 4 vCPUs (AMD EPYC).", "Our DFT code, HSE06 single point, 5 runs: from 8 s (3 atoms, 6×6×6 k-mesh) to 91 min (30 atoms, 16 k-points, cell with vacuum) on 16 vCPUs (AMD EPYC), summing to 2.6 h.", "Our DFT code, HSE06 single point (48 atoms, 9 k-points, cell with vacuum): 56 min on 32 vCPUs (AMD EPYC).", "Together these used 89 vCPU-hours.", "These runs were for 6 cuts of its faces together."]}}